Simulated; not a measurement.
{"formula": "CsBrO4", "space_group": "I4_1/amd", "property": "band gap", "method": {"name": "HSE06, without phonons or spin–orbit coupling, but for the values that name the coupling", "program": "dft"}, "structure": {"origin_choice": 2, "cell": {"a": 5.74, "c": 14.746}, "sites": [["Cs", "4a", 0, 0.75, 0.125], ["Br", "4b", 0, 0.25, 0.375], ["O", "16h", 0, 0.0172, 0.3126]], "relaxed_in": "r²SCAN", "starting_structure": "a measured one from the Crystallography Open Database"}, "values": {"band_gap_eV": 5.61, "gap_type": "direct", "valence_top_at": "Γ", "conduction_bottom_at": "Γ", "least_direct_gap_eV": 5.61, "band_gap_with_spin_orbit_eV": 5.62}, "ground_state": {"method": "r²SCAN", "program": "dft", "energy_above_hull_meV_per_atom": 256, "band_gap_eV": 4.22, "magnetic_order": "none"}, "notes_on_the_results": {"notes": ["The gap with spin–orbit coupling is HSE06's, plus the 0.01 eV that the coupling adds to the gap in r²SCAN on this structure."], "on_the_method": {"known_error": "In our tests on crystals other than halides to which it gave 4 to 6 eV, HSE06 missed 14 measured band gaps by 0.4 eV on average, nearly always too narrow, and 28 edges of absorption by as much, either way."}}, "run_times": {"this_property": ["HSE06 single point with band energies (12 atoms, 32 k-points, bands at 3 k-points): 10 s on 16 vCPUs (AMD EPYC).", "r²SCAN+SOC single point with band energies (12 atoms, 36 k-points, with a search for the band edges over many further k-points): 10 s on 16 vCPUs (AMD EPYC).", "Together these used 5.3 vCPU-minutes.", "Of these, the runs added for a study of the band edges with spin–orbit coupling (methods run: r²SCAN+SOC) used 2.7 vCPU-minutes.", "A calculation may also rest on runs that weren't added for it."]}}